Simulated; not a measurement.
{"fragment": "NH2", "formula": "H2N", "covered_by": "hfac*, 2 in the cell, or 1.3 a nm²", "abbreviations": {"hfac": "hexafluoroacetylacetonate, C5HO2F6"}, "face": "Rh(111)", "about": "Part of a network of reactions for the thermal atomic layer deposition of Rh on itself. The slab was cut from the crystal at rev-vdW-DF2's lattice (a = 3.811 Å), and is 6.6 Å thick, with its lowest 50% of atoms held. In rev-vdW-DF2's tests of this slab with Cl, CO and an adatom, a finer k-mesh than the energies' moved an energy of adsorption by up to 0.01 eV (0.6%), a wider cell (where the site was the same) by 0.04 eV (2.1%), and more held layers by 0.06 eV (3.0%), where the percentages are of those energies' mean size. The clean slab has no moment in rev-vdW-DF2, but r²SCAN+rVV10 has a magnetic state that is 3 meV an atom lower, which isn't used.", "method": "Plane-wave PAW DFT in our DFT code. rev-vdW-DF2 made the structures and vibrations, from starts that learned potentials proposed, and r²SCAN+rVV10, optB88-vdW and RPBE are single points on those structures. optB88-vdW is close kin to rev-vdW-DF2, so their agreement shows little. RPBE has no dispersion, so it binds large fragments too weakly, to the slab and to each other. A star marks what is adsorbed. Energies are electronic, with no zero-point energy unless they say so. PET-MAD ran with D3 dispersion. The slab is Rh100, with its lowest 50 atoms held, in a cell of 1.57 nm² by 25 Å, with a dipole correction. Its k-mesh is 2×2 shifted for structures and 3×3 for energies, which are extrapolated from a Gaussian smearing of 0.2 eV. Each energy had a search for lower electronic states. rev-vdW-DF2's also tested for a magnet, and the other methods have spin only where it found one. In a bond or a structure the slab's atoms are marked (s) and the layer's (l), and z is from the slab's highest atom under the layer alone. Atoms count as bonded within 1.22 times the sum of their covalent radii plus 0.1 Å, and hollows of different stacking aren't told apart. Wavenumbers are with the slab held still, so by the reduced mass the stretch of a bond to one of its atoms is too low, by up to about half where that atom is much the lighter. The layer is held still too, so the stretch of a heavy atom's bond to one of its light atoms can be several times too low. The layer's copies are spectators, and whatever the equation names is added to them. Every structure has that same count, which stay whole on the slab but are arranged anew, and its energy is taken against the layer alone, as its own search arranged it, which needn't be the lowest way. What is added can squeeze the spectators into the rest of a small cell, which can cost more than on a wide face at this coverage. Only a metal atom that is added, bare or in a complex, may bond to spectators, and not if one of its ligands is their like. Any other bond to one counts as another species, and so as another step. Whether such a layer would form, or last at a process's temperature, isn't tested here.", "the_layer_alone_in_rev-vdW-DF2": {"copies_by_their_bonds": {"C to 1 Rh (×3); O to 1 Rh; O to 2 Rh": 2}}, "known_errors": ["Against 9 binding energies of H, O and small molecules on Ru, Rh and Ir, derived from measurements, the mean absolute error was 0.33 eV (29% of the mean size) in rev-vdW-DF2, 0.49 (43%) in r²SCAN+rVV10, 0.33 (29%) in optB88-vdW and 0.29 (25%) in RPBE. In rev-vdW-DF2, all of them were too strong. RPBE's error is mostly that of NH₃ and two alkanes, which it binds too weakly or not at all. In rev-vdW-DF2, 7 differences between them of over 0.2 eV (0.61 on average) were 25% off, and 100% had the right sign. So rev-vdW-DF2 missed our pass mark (0.2 eV and 25%, with differences under 50% off and 85% right in sign). Trends between faces are barely tested. No measured case had a halogen, a precursor or a large ligand, or was on Mo or a compound.", "That check is of clean faces. Among spectators only two values were checked, water's binding among O on Ru and CO's barrier to burning among O on Rh (with 0.44 of a layer, against the measured 0.5), and the mean absolute error was 0.18 eV (20% of the mean size) in rev-vdW-DF2, 0.33 (37%) in r²SCAN+rVV10, 0.18 (21%) in optB88-vdW and 0.27 (30%) in RPBE. These are too few for a pass.", "A lower arrangement may exist. A fragment that is no step's reactant has seldom had such a start.", "Of 161 random states and tops on covered faces, a search twice as long from another seed found one lower by over 0.1 eV for 29 (18%), by 1.12 eV at most, and only a higher one for 25. It found one for 1 of the 2 that had none.", "In 14 random cases with no spin in the narrower cells, VASP's r²SCAN+rVV10 gave the saddles' heights over their two ends within 0.008 eV of this program's on average (1.0% of their mean size), and 0.04 eV at worst."], "search": "The learned potential PET-MAD relaxed 69 starts, and then 32 changes to the lowest. Some were set aside, as it bonded to a spectator (2 starts); a spectator broke up (1 start). Another learned potential relaxed the lowest again. DFT relaxed 4 of the proposed structures.", "reaction": "NH3(g) → NH2* + 0.5 H2(g)", "its_energy_eV": {"covered": {"rev-vdW-DF2": -0.72, "r²SCAN+rVV10": -0.8, "optB88-vdW": -0.72, "RPBE": -0.02, "range": "0.78 eV, 138% of their mean size (0.08 eV without RPBE)", "signs": "too near zero to tell"}, "clean": {"rev-vdW-DF2": -0.48, "r²SCAN+rVV10": -0.57, "optB88-vdW": -0.48, "RPBE": 0.08}}, "rise_from_the_clean_face_eV": {"rev-vdW-DF2": -0.23, "r²SCAN+rVV10": -0.22, "optB88-vdW": -0.24, "RPBE": -0.1, "range": "0.14 eV, 71% of their mean size (0.02 eV without RPBE)", "signs": "agree"}, "in_rev-vdW-DF2": {"bonded": "N to 2 Rh", "bonded_on_the_clean_face": "N to 2 Rh", "bonds_to_the_slab_Å": {"N1–Rh(s)": [2.05, 2.06]}, "own_bonds_Å": {"N1–H2": 1.02, "N1–H3": 1.03}, "bader_charge_e": -0.16, "bader_charges_e": {"N1": -0.99, "H2": 0.39, "H3": 0.43}, "work_function_eV": {"the_layer_alone": 5.93, "with_it": 5.76}, "wavenumbers_cm-1": "256 330 494 721 726 806 1489 3260 3417", "to_the_nearest_spectators_Å": ["H3–O(l) 1.93", "H2–F(l) 2.17"], "structure_Å": "N1 0.00 0.00 1.42; H2 0.01 -0.84 2.01; H3 -0.06 0.85 2.01; Rh(s) -1.32 0.08 -0.15; Rh(s) 1.35 0.10 -0.14; O(l) -0.22 2.76 1.79; F(l) 1.15 -2.34 3.09"}, "notes": ["Some of the clean face's values are from a cell of another width."], "run_times": ["a search for a fragment's layers with the learned potential PET-MAD (184 atoms): 4,902 s on 16 vCPUs (AMD EPYC).", "anneals by molecular dynamics, and relaxations with a learned potential, and not DFT (128 atoms): 99 s on one shared H100.", "relaxations with a learned potential, and not DFT, 2 runs (128 to 131 atoms): 2 s each on one shared H100.", "rev-vdW-DF2 relaxation of a slab in our DFT code, 8 runs (128 to 131 atoms): 195 to 774 s each on 16 vCPUs (AMD EPYC, Intel Xeon).", "rev-vdW-DF2 single point on a slab in our DFT code, with a search for lower electronic states, 4 runs (128 to 131 atoms): 104 to 2,424 s each on 16 vCPUs (AMD EPYC, Intel Xeon).", "a search for a fragment's poses with the learned potential PET-MAD (103 atoms): 96 s on 16 vCPUs (AMD EPYC).", "a search for a fragment's poses among spectators with the learned potential PET-MAD (131 atoms): 384 s on 16 vCPUs (Intel Xeon).", "r²SCAN+rVV10 single point on a slab in our DFT code, with a search for lower electronic states, 2 runs (128 to 131 atoms): 537 to 762 s each on 16 vCPUs (AMD EPYC, Intel Xeon).", "optB88-vdW single point on a slab in our DFT code, with a search for lower electronic states, 2 runs (128 to 131 atoms): 142 to 548 s each on 16 vCPUs (AMD EPYC, Intel Xeon).", "RPBE single point on a slab in our DFT code, with a search for lower electronic states, 2 runs (128 to 131 atoms): 91 to 97 s each on 16 vCPUs (AMD EPYC).", "rev-vdW-DF2 force constants of an adsorbate by finite differences in our DFT code (131 atoms): 1,110 s on 16 vCPUs (Intel Xeon)."]}